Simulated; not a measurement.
{"material": "amorphous SiO₂/largely crystalline HfO₂ with an oxide layer of 50% Dy and 50% Zr, at 10.9×10¹⁴ cations/cm²", "family": "thinner and thicker dipole layers between amorphous silica and largely crystalline hafnia", "design": {"dopant": "Dy", "codopant": "Zr", "share": 50, "cations": 12}, "added_cations_1e14_per_cm2": {"Dy": 5.44, "Zr": 5.44}, "method": "Learned potentials made this structure. NEP89 quenched the two films, and PET-MAD relaxed them, and then, with every mass set to 25 u, melted the middle of the stack at 5000 K, held it at 3200 K for 4.5 ps, cooled it to 1400 K in 9 ps and then to 100 K, and relaxed it. r²SCAN in our DFT code at 500 eV (PAW, Γ point, dipole correction) then relaxed it for up to 12 steps, towards 0.12 eV/Å. Atoms tagged 0 stayed where the potentials put them, and those tagged 2 moved as one body. The undoped stacks' and crystalline oxides' values were calculated beforehand in our DFT code, with the same PAW files. A threshold shift is the vacuum step of a blank, which is the same stack with a layer of HfO₂, less this stack's. The learned potential is poor for open 4f shells, so it melted Y in place of Dy, and only the DFT relaxation tells the two apart. There Dy is trivalent, with its 4f electrons held in the core, so their levels are left out of the gap. The blank's layer has as many cations as this one. What HSE06 adds to the blank is taken from a blank with eight. No cell was tested for whether bonds still join the silica to the hafnia.", "check_against_measurements": "At this dose the method failed its check. With La, Al and Y, mean shifts from the blank were 0.37 V off, where predicting no shift gives 0.29, though the three came out in the measured order. From the stack with no layer, which wasn't the check's zero, they were 0.20 V off. The measured values were interpolated or scaled from other doses, and the other elements and quantities are unchecked at this one. Measured with Dy alone, in other stacks: about −0.25 V from a 1 nm cap, of which an unknown share reached the interface (Van Elshocht et al., Journal of Vacuum Science and Technology B 27, 209, 2009). No measured shift was compared for Zr.", "limits": "There is no silicon channel, gate metal or fixed charge, and the layer was put at the interface by hand. The potentials have no explicit long-range electrostatics. PET-MAD's energies favour large dipoles more than r²SCAN's do, so it probably exaggerates differences between layers. The slab's free faces can set its gap. The melt's height is fixed by an assumed volume for each oxide, which the added thickness mostly repeats.", "note": "This is one small glass. Its step scatters from glass to glass by 0.6 to 1.2 V, depending on the layer, so only the mean of many is a prediction. A state's shares are as our DFT code divides it among the atoms, and another division would give other shares.", "caution": "Some of these results are doubtful; see the notes after them.", "zero_of_the_shifts": "The blank only adds HfO₂ to HfO₂, which should shift nothing, yet its vacuum step lies 0.41 ± 0.05 V from that of the stack with no layer, for an unknown cause. So the zero of these shifts is unsure by about that much, and those from the blank were mostly more negative than the measured ones. This layer's mean shift is negative from the blank and positive from the stack with no layer, so the calculation doesn't show which way it moves a threshold.", "threshold_shift_of_all_cells_V": {"mean": -0.297, "standard_error": 0.068, "cells": 128, "mean_from_the_stack_with_no_layer": 0.113}, "r2SCAN": {"vacuum_step_hafnia_less_silica_eV": -1.217, "slab_gap_eV": 4.184, "highest_filled_state_shares": {"O": 0.96, "Si": 0.0, "Hf": 0.01, "Zr": 0.02, "Dy": 0.01}, "lowest_empty_state_shares": {"O": 0.44, "Si": 0.0, "Hf": 0.51, "Zr": 0.03, "Dy": 0.02}, "threshold_shift_V": -0.391, "largest_force_left_eV_per_angstrom": 0.112, "dopants": {"Dy": {"effective_coordination_number": 5.6, "oxygen_bond_angstrom": 2.289, "share_of_its_oxygens_on_Si": 0.45, "share_of_its_oxygens_on_Hf": 0.58}, "Zr": {"effective_coordination_number": 4.88, "oxygen_bond_angstrom": 2.06, "share_of_its_oxygens_on_Si": 0.25, "share_of_its_oxygens_on_Hf": 0.57}}, "Si_O_Si_bridges": 41, "oxygens_on_one_Si": 14, "O_O_bonds": 0}, "structure_from_the_learned_potentials": {"cell_angstrom": [10.5, 10.5, 31.0], "elements": "O Si O O O O Si O O O Si O O O Si O O Si O Si O Si O O O Si O Si Si O Si Si O O O O Si O O O O O Si O O O O O Si Si Si Si O O O O O O O O Si O O Si Si Si O O Si O Si O Hf O O O Hf Hf Hf O O O Hf Hf O O O Hf Hf O O Hf O O O O Hf O O Hf Hf Hf O O O O O O Hf O Hf O O O O O Hf O Hf Hf O Hf O Hf O O O O O O Hf O Hf O O O O O Hf Hf O O O O Zr O O O O Dy O O Dy O O O Zr O O O O O Zr Dy O O O Dy O O O Zr Dy Zr Dy O Zr", "tags": "101011110110010110111010100010111101110000100001001010100100000101101100222222211122122112121111122112221122211121212121212121212211221212111211111111111111111111111111111111111", "positions_angstrom": [[7.818, 10.123, 13.777], [9.276, 6.598, 8.99], [1.219, 10.047, 10.52], [2.996, 5.014, 5.273], [7.757, 2.904, 10.927], [8.21, 7.517, 13.446], [0.598, 2.667, 12.676], [9.738, 9.263, 12.157], [1.563, 6.036, 7.004], [8.578, 6.323, 10.411], [10.487, 0.027, 11.459], [9.256, 2.443, 7.558], [2.486, 1.594, 8.998], [5.306, 0.156, 13.456], [8.118, 1.306, 7.447], [9.408, 0.828, 10.513], [3.57, 5.709, 11.851], [5.619, 5.34, 8.544], [3.014, 8.251, 11.147], [2.83, 9.761, 10.574], [9.574, 3.194, 12.747], [3.418, 9.474, 7.527], [3.424, 0.354, 11.655], [8.483, 7.932, 8.472], [3.374, 1.856, 14.094], [4.455, 5.193, 5.976], [5.246, 6.572, 5.614], [1.819, 4.564, 6.341], [6.806, 0.635, 12.997], [4.248, 5.209, 7.634], [3.639, 0.494, 13.269], [1.872, 2.986, 9.73], [0.512, 1.028, 12.645], [1.292, 3.542, 13.884], [0.328, 7.123, 8.937], [4.922, 7.746, 12.907], [8.989, 8.958, 13.59], [3.143, 4.014, 9.801], [0.644, 3.569, 8.845], [4.739, 2.2, 7.69], [10.146, 8.079, 6.563], [4.772, 8.794, 6.952], [10.232, 6.543, 16.939], [6.522, 4.073, 8.025], [7.016, 1.912, 6.413], [3.622, 9.763, 9.13], [6.17, 6.789, 8.072], [6.96, 0.439, 11.386], [5.922, 2.996, 6.934], [5.887, 7.631, 6.699], [7.868, 1.367, 10.387], [8.675, 8.676, 7.046], [4.418, 10.444, 16.066], [8.685, 10.321, 7.095], [1.363, 2.936, 11.261], [0.257, 4.085, 6.238], [2.465, 3.141, 6.862], [4.266, 0.665, 20.068], [2.119, 8.528, 7.38], [7.323, 1.287, 8.861], [10.026, 3.853, 7.691], [3.101, 0.407, 6.794], [5.366, 3.873, 5.674], [3.44, 7.276, 12.365], [0.922, 7.451, 7.443], [7.985, 3.32, 12.5], [7.542, 4.817, 12.915], [9.201, 5.213, 8.091], [4.18, 4.5, 10.946], [5.435, 5.306, 10.159], [3.167, 1.871, 7.542], [7.318, 8.254, 6.209], [9.735, 2.338, 24.197], [8.38, 9.342, 25.658], [3.13, 5.838, 25.668], [8.38, 5.837, 25.659], [9.748, 5.837, 24.19], [7.079, 4.085, 25.297], [9.748, 9.339, 24.189], [8.837, 4.222, 15.581], [6.791, 7.719, 20.313], [6.785, 4.314, 19.972], [1.833, 7.587, 25.297], [7.085, 7.588, 25.289], [1.829, 2.193, 21.135], [8.322, 0.602, 23.707], [5.93, 2.34, 25.726], [8.158, 4.088, 21.61], [5.556, 5.942, 20.39], [3.072, 4.08, 23.716], [0.719, 5.773, 15.854], [1.826, 0.59, 25.305], [9.223, 9.834, 17.69], [1.854, 9.351, 20.973], [4.277, 5.719, 21.971], [1.766, 6.0, 21.374], [2.941, 0.56, 21.572], [0.678, 2.338, 25.727], [5.601, 4.085, 23.913], [4.935, 6.123, 16.441], [0.164, 5.614, 20.105], [4.496, 5.838, 24.195], [0.352, 4.085, 23.914], [5.94, 5.843, 25.717], [4.234, 3.734, 20.032], [9.603, 5.759, 21.951], [3.084, 7.59, 23.713], [5.6, 0.592, 23.913], [4.484, 2.339, 24.204], [1.596, 3.102, 17.218], [8.538, 0.721, 21.592], [7.078, 5.855, 21.882], [5.941, 9.336, 25.719], [9.915, 5.493, 18.139], [5.611, 7.59, 23.901], [6.778, 0.156, 20.803], [7.079, 0.591, 25.296], [4.218, 2.334, 22.113], [4.495, 9.34, 24.197], [5.668, 2.231, 20.417], [3.122, 2.341, 25.685], [2.875, 7.707, 21.594], [8.323, 4.079, 23.708], [8.407, 7.479, 21.547], [0.689, 5.842, 25.721], [9.147, 9.314, 22.103], [3.129, 9.341, 25.669], [1.752, 4.291, 19.552], [0.352, 0.592, 23.914], [3.071, 0.602, 23.718], [0.225, 3.597, 15.755], [0.631, 7.832, 17.45], [1.827, 4.085, 25.304], [8.372, 2.34, 25.676], [1.361, 0.3, 18.11], [0.362, 7.589, 23.904], [9.468, 3.931, 20.006], [8.335, 7.59, 23.703], [2.862, 3.983, 21.47], [3.313, 3.977, 18.067], [4.248, 9.355, 22.095], [0.688, 9.335, 25.72], [6.632, 2.124, 18.659], [3.504, 4.689, 16.174], [7.615, 5.819, 15.098], [0.355, 1.556, 15.39], [5.503, 5.297, 14.616], [4.617, 3.438, 12.023], [4.579, 5.634, 18.413], [2.499, 1.142, 16.278], [8.904, 6.965, 16.15], [3.608, 7.677, 15.915], [7.063, 6.594, 11.805], [4.171, 7.619, 20.118], [7.18, 2.172, 13.36], [4.098, 2.216, 17.494], [5.454, 9.326, 20.102], [9.514, 2.361, 17.431], [2.311, 7.028, 13.468], [7.072, 2.404, 21.786], [6.782, 5.3, 16.908], [2.921, 9.749, 14.066], [4.874, 8.831, 14.88], [3.713, 4.132, 13.924], [10.023, 9.222, 14.812], [9.865, 0.501, 20.06], [9.545, 2.407, 22.145], [1.523, 7.944, 15.151], [7.304, 1.036, 16.082], [6.221, 7.611, 15.609], [5.823, 9.634, 18.242], [5.766, 0.85, 17.296], [0.474, 2.251, 19.194], [0.152, 9.408, 18.939], [8.007, 3.892, 18.024], [9.895, 7.54, 20.061], [9.224, 0.598, 16.224]]}, "structure_after_r2SCAN": {"cell_angstrom": [10.5, 10.5, 31.0], "elements": "O Si O O O O Si O O O Si O O O Si O O Si O Si O Si O O O Si O Si Si O Si Si O O O O Si O O O O O Si O O O O O Si Si Si Si O O O O O O O O Si O O Si Si Si O O Si O Si O Hf O O O Hf Hf Hf O O O Hf Hf O O O Hf Hf O O Hf O O O O Hf O O Hf Hf Hf O O O O O O Hf O Hf O O O O O Hf O Hf Hf O Hf O Hf O O O O O O Hf O Hf O O O O O Hf Hf O O O O Zr O O O O Dy O O Dy O O O Zr O O O O O Zr Dy O O O Dy O O O Zr Dy Zr Dy O Zr", "tags": "101011110110010110111010100010111101110000100001001010100100000101101100222222211122122112121111122112221122211121212121212121212211221212111211111111111111111111111111111111111", "positions_angstrom": [[7.804, 9.647, 13.551], [9.276, 6.598, 8.99], [1.264, 9.657, 10.394], [2.996, 5.014, 5.273], [8.0, 2.634, 10.984], [8.364, 7.117, 13.374], [0.733, 2.269, 12.651], [9.805, 8.92, 12.027], [1.563, 6.036, 7.004], [8.538, 6.269, 10.382], [10.55, -0.325, 11.323], [9.256, 2.443, 7.558], [2.486, 1.594, 8.998], [5.378, -0.265, 13.325], [8.118, 1.306, 7.447], [9.461, 0.492, 10.398], [3.592, 5.386, 11.966], [5.619, 5.34, 8.544], [3.219, 7.904, 10.897], [2.872, 9.453, 10.525], [9.694, 2.65, 12.967], [3.418, 9.474, 7.527], [3.394, -0.027, 11.69], [8.483, 7.932, 8.472], [3.64, 1.516, 14.052], [4.455, 5.193, 5.976], [5.246, 6.572, 5.614], [1.819, 4.564, 6.341], [6.856, 0.267, 12.877], [4.248, 5.209, 7.634], [3.739, 0.125, 13.261], [1.844, 2.938, 9.716], [0.681, 0.642, 12.48], [1.528, 3.112, 13.8], [0.328, 7.123, 8.937], [4.937, 7.425, 12.822], [9.066, 8.591, 13.448], [3.101, 3.978, 9.799], [0.644, 3.569, 8.845], [4.739, 2.2, 7.69], [10.146, 8.079, 6.563], [4.772, 8.794, 6.952], [10.617, 6.025, 16.77], [6.522, 4.073, 8.025], [7.016, 1.912, 6.413], [3.622, 9.763, 9.13], [6.17, 6.789, 8.072], [6.99, 0.202, 11.261], [5.922, 2.996, 6.934], [5.887, 7.631, 6.699], [7.955, 1.139, 10.344], [8.675, 8.676, 7.046], [4.74, 9.956, 15.963], [8.685, 10.321, 7.095], [1.306, 2.744, 11.21], [0.257, 4.085, 6.238], [2.465, 3.141, 6.862], [4.584, 0.126, 19.84], [2.119, 8.528, 7.38], [7.323, 1.287, 8.861], [10.026, 3.853, 7.691], [3.101, 0.407, 6.794], [5.366, 3.873, 5.674], [3.454, 7.012, 12.236], [0.922, 7.451, 7.443], [8.156, 2.916, 12.581], [7.831, 4.448, 12.94], [9.201, 5.213, 8.091], [4.218, 4.318, 10.902], [5.413, 5.253, 10.155], [3.167, 1.871, 7.542], [7.318, 8.254, 6.209], [10.053, 1.79, 23.978], [8.698, 8.794, 25.438], [3.447, 5.29, 25.448], [8.698, 5.289, 25.44], [10.066, 5.288, 23.971], [7.396, 3.537, 25.077], [10.066, 8.791, 23.969], [9.101, 3.793, 15.547], [7.126, 7.2, 20.115], [7.086, 3.785, 19.779], [2.151, 7.039, 25.078], [7.403, 7.04, 25.069], [2.159, 1.648, 20.938], [8.639, 0.054, 23.488], [6.248, 1.792, 25.506], [8.471, 3.55, 21.399], [5.893, 5.434, 20.198], [3.39, 3.532, 23.497], [1.082, 5.216, 15.723], [2.143, 0.042, 25.085], [9.549, 9.303, 17.563], [2.178, 8.816, 20.735], [4.603, 5.175, 21.757], [2.092, 5.494, 21.18], [3.272, 0.025, 21.354], [0.996, 1.79, 25.507], [5.918, 3.537, 23.693], [5.188, 5.679, 16.291], [0.486, 5.091, 19.929], [4.814, 5.29, 23.975], [0.67, 3.537, 23.695], [6.258, 5.295, 25.498], [4.549, 3.18, 19.835], [9.923, 5.218, 21.745], [3.402, 7.042, 23.494], [5.917, 0.044, 23.693], [4.801, 1.791, 23.984], [1.925, 2.59, 17.097], [8.854, 0.183, 21.387], [7.404, 5.326, 21.681], [6.259, 8.788, 25.499], [10.242, 4.988, 17.964], [5.928, 7.041, 23.681], [7.094, -0.36, 20.6], [7.396, 0.043, 25.077], [4.548, 1.778, 21.899], [4.813, 8.792, 23.977], [5.994, 1.691, 20.215], [3.439, 1.793, 25.466], [3.205, 7.184, 21.376], [8.64, 3.531, 23.489], [8.735, 6.952, 21.335], [1.006, 5.293, 25.502], [9.475, 8.775, 21.888], [3.447, 8.793, 25.449], [2.066, 3.762, 19.403], [0.67, 0.044, 23.694], [3.388, 0.054, 23.499], [0.497, 3.114, 15.686], [0.996, 7.317, 17.303], [2.145, 3.537, 25.084], [8.69, 1.792, 25.457], [1.676, -0.225, 17.922], [0.68, 7.04, 23.685], [9.778, 3.408, 19.798], [8.653, 7.042, 23.484], [3.189, 3.443, 21.27], [3.638, 3.464, 17.906], [4.566, 8.823, 21.878], [1.006, 8.787, 25.501], [7.015, 1.599, 18.484], [3.814, 4.203, 16.031], [7.93, 5.414, 15.023], [0.689, 1.073, 15.265], [5.751, 4.932, 14.441], [4.784, 3.188, 11.833], [4.868, 5.136, 18.256], [2.814, 0.664, 16.173], [9.331, 6.525, 15.947], [3.818, 7.184, 15.664], [7.086, 6.178, 11.864], [4.515, 7.099, 19.914], [7.212, 1.79, 13.329], [4.474, 1.744, 17.326], [5.791, 8.802, 19.88], [9.851, 1.903, 17.282], [2.171, 7.02, 13.166], [7.387, 1.872, 21.591], [7.056, 4.894, 16.773], [2.99, 9.503, 14.19], [5.133, 8.38, 14.76], [3.94, 3.722, 13.836], [10.091, 8.926, 14.665], [10.198, -0.018, 19.879], [9.864, 1.87, 21.917], [1.71, 7.732, 15.03], [7.672, 0.543, 15.896], [6.481, 7.207, 15.512], [6.216, 9.141, 18.047], [6.134, 0.366, 17.108], [0.782, 1.749, 19.041], [0.489, 8.881, 18.798], [8.316, 3.417, 17.842], [10.228, 7.014, 19.873], [9.581, 0.092, 16.112]]}, "notes_on_the_results": {"known_limit": "Where our DFT code holds a lanthanide's 4f shell in the core, it uses pslibrary's PAW files with an added f projector. That projector was set by agreement with VASP, so a repeat in VASP isn't wholly independent. "}, "run_times": ["melt and quench of 2 cells with the learned potential PET-MAD, 64 runs (177 atoms): 2,281 to 5,021 s each on 4 vCPUs (AMD EPYC, Intel Xeon).", "r²SCAN relaxation in our DFT code, 128 runs (177 atoms): 111 to 1,542 s each on 16 vCPUs (AMD EPYC, Intel Xeon).", "HSE06 single point in our DFT code, 4 runs (177 atoms): 526 to 774 s each on 16 vCPUs (AMD EPYC)."]}